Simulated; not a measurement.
{"material": "amorphous SiO₂", "defect": "electrons trapped by the film itself, singly and as a closed-shell pair", "method": "These results are calculated by density functional theory, in the hybrid HSE06 unless a key names another functional. The film is modelled by 6 periodic cells, with no surface, which were chosen from 12 for a low energy, a wide gap and few dangling bonds. First the learned potential PET-MAD-S 1.6 quenched them from the melt at about 80 K/ps, with springs to keep hot anions from pairing. r²SCAN then aged each by keeping whichever of over 100 local disturbances lowered it, and r²SCAN+rVV10 relaxed it to zero stress. Plain r²SCAN then relaxed its atoms once more. Each site is one cell, with the deepest trap that was found in it at each charge. A pair can lie elsewhere than a single carrier, or switch several bonds, so U needn't be one trap's. Our plane-wave PAW DFT code relaxed each charge at fixed volume and spin, first in r²SCAN (500 eV) from distorted starts and from the neighbouring charges' structures, and then in HSE06 (450 eV) from the best of those, at the k-point (¼, ¼, ¼), with Γ too for the band edges. Spin–orbit coupling and zero-point motion are left out. Charged cells have Kumagai and Oba's correction, and vertical levels that of Gake et al., both in our own code, with the film's dielectric constants from perturbation theory in r²SCAN, at Γ in one to three of its cells.", "known_error": "In our tests, mostly on vacancies, H and main-group guests in oxides and nitrides, a site's thermodynamic level in HSE06 moved by 0.05 eV in VASP at the same structures (root mean square), by 0.2 in a cell four times as large, and by 0.2 with 60% more starts, which moved a mean of six sites by 0.1. Most hardly moved, and a few by 1 eV or more. Those starts moved HSE06's vertical levels by 0.4 eV, and formation energies in both HSE06 and r²SCAN by 0.2, apart from two sites in Si₃N₄. Where we compared them, HSE06's gaps of such cells lay from about 1.5 eV under measured ones (SiO₂ and AlN) to about 1 over (Nb₂O₅), so whether a level near an edge is in a real film's gap isn't settled.", "check_against_measurements": "In HSE06, eleven vertical levels in amorphous oxides were 0.9 eV from measured absorption, photoemission and detrapping energies (root mean square), which misses our bar of 0.6, though an absorption also has the attraction that these leave out. The error in a change was 1.2 eV, against 2.1 for predicting none. HSE06's thermodynamic levels in two silicate glasses failed against redox potentials in melts: under 80% of pairs were in order, and changes were worse than predicting none. A melt compensates each charge and these cells don't, and the errors follow the defect's charge, by about 1 eV for each unit.", "warnings": ["Some of these results are doubtful; see the notes after them."], "definitions": "A level is the Fermi level at which two relaxed charges are equal in energy, whatever barrier lies between them. A vertical level keeps the atoms of its first charge, and has no attraction between electron and hole. Each method's edges are its own highest filled and lowest empty levels of the same cell with nothing added. They can be tail states, and they and the film's own traps can lie on the miscoordinated atoms that a fast quench leaves. U is the level at which a charge gains an electron less that at which it loses one. A carrier counts as spread if under about half of it lies in a sphere of 15 atoms' volume. So small a cell can't hold a shallow, hydrogen-like state. A state with no unpaired electron is spin-restricted. Each method has its own state of each charge, which is the lowest that it found, except that one with a spread carrier has to be 0.7 eV lower to count. Charges that weren't tried can be lower, as the film itself can trap further carriers. A bond is any contact within 0.45 Å of the covalent radii's sum that no third atom bridges at over 80°. An atom's spin or share is that in its Voronoi cell.", "charges_tried": ["0", "−1", "−2"], "site": "3 of 6", "the_host_cells_atoms_by_number_of_bonds_in_r2scan": {"O": {"2": 72}, "Si": {"4": 36}}, "structure_before_relaxing_made_from_the_r2scan_host": {"lattice_angstrom": [[11.573, 0.278, -0.173], [0.278, 11.647, -0.398], [-0.173, -0.398, 12.012]], "positions_angstrom": {"O1": [11.55, 1.8, 0.83], "O2": [6.22, 11.76, 7.34], "O3": [9.06, 4.94, 7.55], "O4": [9.46, 1.67, 4.5], "O5": [2.82, 9.29, 10.07], "O6": [7.83, 0.16, 9.58], "O7": [5.97, 9.45, 3.18], "O8": [5.04, 8.09, 9.3], "O9": [9.36, 8.62, 0.98], "O10": [10.92, 0.62, 6.37], "O11": [7.13, 5.08, 9.16], "O12": [0.29, 8.32, 0.13], "O13": [6.18, 2.17, 6.28], "O14": [11.46, 4.52, 8.47], "O15": [6.84, 6.25, 6.73], "O16": [9.42, 6.23, 2.07], "O17": [9.95, 2.42, 8.13], "O18": [7.97, 3.73, 5.26], "O19": [4.25, 6.67, 6.3], "O20": [4.4, 7.66, 2.12], "O21": [3.64, 11.32, 11.55], "O22": [7.16, 9.54, 8.37], "O23": [1.06, 10.72, 11.32], "O24": [9.03, 8.34, 3.58], "O25": [0.81, 1.28, 8.5], "O26": [10.84, 4.31, 1.14], "O27": [2.21, 3.88, 9.85], "O28": [11.27, 8.5, 5.04], "O29": [9.69, 3.98, 3.41], "O30": [7.28, 8.12, 10.61], "O31": [9.84, 0.25, 11.17], "O32": [7.1, 7.46, 2.0], "O33": [9.38, 9.54, 9.69], "O34": [6.67, 11.41, 4.75], "O35": [1.03, 6.26, 1.43], "O36": [5.77, 2.05, 1.22], "O37": [2.91, 9.65, 0.79], "O38": [0.55, 5.64, 10.83], "O39": [10.62, 11.47, 8.32], "O40": [3.7, 2.53, 2.79], "O41": [3.81, 9.52, 7.5], "O42": [4.88, 0.26, 3.14], "O43": [10.87, 10.9, 0.81], "O44": [11.3, 9.16, 2.58], "O45": [2.97, 0.24, 9.46], "O46": [2.83, 4.79, 7.46], "O47": [3.2, 2.32, 7.94], "O48": [2.83, 7.27, -0.07], "O49": [8.33, 0.5, 6.56], "O50": [5.54, 6.06, 10.92], "O51": [5.14, 8.74, -0.09], "O52": [2.07, 9.24, 5.57], "O53": [10.55, 3.68, 5.95], "O54": [6.18, 2.53, 3.71], "O55": [4.28, 10.4, 4.9], "O56": [2.76, 7.27, 8.41], "O57": [4.34, 1.89, 10.96], "O58": [8.51, 7.28, 8.47], "O59": [1.81, 7.33, 3.75], "O60": [1.57, 6.69, 6.22], "O61": [5.64, 11.17, 9.85], "O62": [9.91, 10.68, 4.3], "O63": [0.06, 3.0, 11.02], "O64": [4.72, 4.18, 9.17], "O65": [2.75, 4.99, 2.92], "O66": [5.87, 7.0, 4.3], "O67": [11.7, 5.56, 3.37], "O68": [1.82, 3.33, 1.11], "O69": [5.49, 4.56, 5.28], "O70": [2.43, 0.01, 6.89], "O71": [6.23, 3.59, 11.29], "O72": [4.28, 4.17, 0.85], "Si73": [10.28, 3.91, 7.55], "Si74": [9.55, 11.15, 9.48], "Si75": [2.54, 10.13, 11.44], "Si76": [1.23, 6.99, 0.02], "Si77": [10.85, 9.31, 1.02], "Si78": [2.36, 0.97, 8.18], "Si79": [3.82, 8.29, 0.74], "Si80": [5.73, 7.65, 10.69], "Si81": [1.28, 7.89, 5.18], "Si82": [9.57, 0.42, 5.51], "Si83": [10.37, 9.19, 3.91], "Si84": [8.11, 8.6, 9.3], "Si85": [7.85, 5.89, 7.96], "Si86": [3.59, 8.6, 8.82], "Si87": [5.63, 6.13, 5.65], "Si88": [6.75, 11.07, 8.69], "Si89": [8.7, 7.67, 2.13], "Si90": [5.91, 4.7, 10.13], "Si91": [0.65, 4.19, 10.08], "Si92": [2.87, 6.34, 7.09], "Si93": [5.47, 10.8, 3.89], "Si94": [10.89, 1.11, 7.92], "Si95": [5.82, 7.87, 2.92], "Si96": [3.24, 10.19, 6.12], "Si97": [6.72, 0.65, 6.44], "Si98": [4.03, 0.35, 10.66], "Si99": [0.32, 3.05, 0.6], "Si100": [9.45, 3.27, 4.8], "Si101": [10.43, 5.05, 2.49], "Si102": [5.29, 3.13, 0.09], "Si103": [1.47, 5.98, 2.95], "Si104": [3.26, 3.78, 8.63], "Si105": [3.12, 3.77, 1.92], "Si106": [5.14, 1.8, 2.71], "Si107": [6.44, 3.27, 5.12], "Si108": [11.2, 0.36, 0.21]}}, "gap_in_hse06_ev": 7.48, "gap_in_r2scan_ev": 6.37, "levels": [{"charges": "0/−1", "above_valence_edge_in_hse06_ev": 7.96, "below_conduction_edge_in_hse06_ev": -0.48, "above_valence_edge_in_r2scan_ev": 6.98, "notes_on_hse06": ["Here it lies above the conduction edge, so charge −1 is at best metastable."]}, {"charges": "−1/−2", "above_valence_edge_in_hse06_ev": 6.73, "below_conduction_edge_in_hse06_ev": 0.75, "above_valence_edge_in_r2scan_ev": 5.97}, {"charges": "0/−2", "above_valence_edge_in_hse06_ev": 7.34, "below_conduction_edge_in_hse06_ev": 0.13, "above_valence_edge_in_r2scan_ev": 6.47}], "vertical_levels": [{"from_charge": "−1", "to_charge": "0", "above_valence_edge_in_hse06_ev": 5.05, "below_conduction_edge_in_hse06_ev": 2.42}, {"from_charge": "−2", "to_charge": "−1", "above_valence_edge_in_hse06_ev": 3.73, "below_conduction_edge_in_hse06_ev": 3.75}], "u_by_charge_in_hse06_ev": {"−1": -1.23}, "states_in_hse06": [{"charge": "0", "unpaired_electrons": 0, "lowest_of_the_charges_tried_at_fermi_levels": "below 7.34 eV", "unpaired_electrons_tried_in_either_method": [0], "starts": {"HSE06": 1, "r²SCAN": 3}, "largest_force_ev_per_angstrom": 0.018}, {"charge": "−1", "unpaired_electrons": 1, "carriers": "bound", "correction_included_in_hse06_ev": 0.44, "atoms_with_most_spin": [{"atom": "Si102", "spin": 0.6, "bonds": "O at 1.70, O at 1.71, O at 1.73, O at 1.78 Å"}, {"atom": "O36", "spin": 0.13, "bonds": "Si at 1.59, Si at 1.78 Å"}, {"atom": "O71", "spin": 0.11, "bonds": "Si at 1.58, Si at 1.73 Å"}], "other_minima": [{"uncorrected_energy_over_this_in_hse06_ev": 0.15, "unpaired_electrons": 1}, {"uncorrected_energy_over_this_in_hse06_ev": 0.44, "unpaired_electrons": 1}], "unpaired_electrons_tried_in_either_method": [1], "starts": {"HSE06": 6, "r²SCAN": 13}, "largest_force_ev_per_angstrom": 0.013, "relaxed_positions_of_atoms_that_moved_over_0.15_angstrom": {"O8": [5.01, 8.29, 9.29], "O11": [7.0, 5.25, 9.07], "O18": [7.92, 3.69, 5.12], "O36": [5.45, 1.62, 1.32], "O40": [3.49, 2.49, 2.89], "O41": [3.52, 9.44, 7.52], "O42": [4.57, 0.18, 3.41], "O45": [3.12, 0.31, 9.44], "O46": [2.72, 4.79, 7.34], "O50": [5.36, 6.16, 10.78], "O52": [1.94, 9.37, 5.42], "O54": [5.97, 2.44, 3.75], "O55": [4.36, 10.17, 5.08], "O56": [2.84, 7.13, 8.53], "O57": [4.58, 1.88, 11.01], "O60": [1.61, 6.87, 6.3], "O64": [4.65, 4.26, 9.02], "O71": [6.21, 3.73, 11.15], "O72": [4.45, 4.03, 0.96], "Si90": [5.8, 4.78, 10.05], "Si93": [5.42, 10.72, 4.01], "Si102": [5.64, 3.02, 0.25], "Si106": [4.89, 1.66, 2.81]}}, {"charge": "−2", "unpaired_electrons": 0, "carriers": "bound", "lowest_of_the_charges_tried_at_fermi_levels": "above 7.34 eV", "correction_included_in_hse06_ev": 1.53, "shortest_new_or_shortened_unbridged_contacts_between_the_films_cations": ["Si75–Si79 at 2.44 Å"], "trapped_pairs": [{"what": "a pair of electrons", "mainly_on": [{"atom": "Si75", "share": 0.33, "bonds": "O at 1.67, O at 1.67, O at 1.69, Si at 2.44 Å"}, {"atom": "O37", "share": 0.14, "bonds": "Si at 1.65, Si at 1.74 Å"}, {"atom": "Si79", "share": 0.14, "bonds": "O at 1.65, O at 1.70, O at 1.76, O at 1.77, Si at 2.44 Å"}, {"atom": "O48", "share": 0.12, "bonds": "Si at 1.58, Si at 1.77 Å"}]}], "unpaired_electrons_tried_in_either_method": [0], "starts": {"HSE06": 1, "r²SCAN": 28}, "largest_force_ev_per_angstrom": 0.038, "relaxed_positions_of_atoms_that_moved_over_0.15_angstrom": {"O2": [6.23, 11.64, 7.24], "O3": [8.99, 4.85, 7.74], "O4": [9.56, 1.79, 4.45], "O5": [2.73, 9.4, 9.92], "O7": [6.21, 9.27, 3.21], "O8": [5.02, 8.25, 9.38], "O11": [7.01, 5.19, 9.21], "O13": [5.97, 2.01, 6.16], "O14": [11.37, 4.54, 8.7], "O16": [9.66, 6.32, 2.05], "O17": [9.98, 2.35, 8.27], "O18": [7.94, 3.56, 5.52], "O20": [4.55, 7.55, 2.04], "O23": [1.12, 10.63, 11.43], "O26": [10.79, 4.09, 1.46], "O29": [9.57, 4.32, 3.73], "O32": [7.21, 7.22, 2.03], "O34": [6.3, 11.27, 4.56], "O36": [5.87, 2.2, 1.17], "O37": [3.96, 9.96, 2.28], "O38": [0.8, 5.74, 10.9], "O40": [3.88, 2.6, 2.87], "O42": [5.09, 0.27, 2.88], "O46": [2.68, 4.82, 7.5], "O48": [2.8, 7.66, 0.31], "O49": [8.14, 0.47, 6.25], "O50": [5.36, 6.2, 10.92], "O51": [5.23, 8.95, 0.03], "O52": [1.92, 9.31, 5.64], "O53": [10.54, 3.68, 6.13], "O54": [6.37, 2.56, 3.65], "O55": [4.16, 10.21, 4.74], "O63": [0.08, 3.16, 11.28], "O66": [5.91, 6.86, 4.28], "O67": [11.82, 5.52, 3.48], "O68": [1.78, 3.23, 1.4], "O71": [6.12, 3.74, 11.28], "Si73": [10.25, 3.87, 7.74], "Si75": [2.66, 9.99, 11.5], "Si76": [1.32, 7.1, 0.17], "Si79": [3.88, 8.84, 1.06], "Si80": [5.65, 7.79, 10.79], "Si90": [5.76, 4.85, 10.15], "Si91": [0.68, 4.26, 10.25], "Si93": [5.15, 10.52, 3.42], "Si95": [5.89, 7.73, 2.89], "Si97": [6.49, 0.47, 6.18], "Si99": [0.32, 3.01, 0.8], "Si100": [9.44, 3.33, 4.97], "Si101": [10.48, 5.09, 2.67], "Si106": [5.31, 1.82, 2.66]}}], "notes_on_the_results": {"warnings": ["HSE06 often shares a hole between two O in silica, as at five of our six sites of Al there, where spin resonance finds it on one."]}}